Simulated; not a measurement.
{"formula": "Al2W3O12", "space_group": "Pbcn", "property": "the optical frequencies, with the atoms that move in each", "method": {"name": "lattice dynamics at Γ, starting from the crystal as relaxed in BLYP", "program": "our DFT code", "run_in": "BLYP", "as_run": ["Our DFT code calculated the vibrations at Γ by perturbation theory in BLYP, for the relaxed crystal."], "in_general": "The harmonic frequencies at the zone centre of the primitive cell are calculated in the ground state's own method and magnetic order, for a metal or an insulator. They leave out the longitudinal shift, anharmonicity and the rest of the zone, so they can't show that a crystal is stable. Against 15 or more crystals' measurements, r²SCAN's and HSE06's highest frequency was typically 2 or 3% off, more if soft. Our DFT code gives the force constants, or VASP the forces on displaced atoms, from which our own scripts take them. The scripts impose the crystal's symmetry and the acoustic sum rule, and find the modes."}, "notes": ["Our DFT code calculated the vibrations at Γ by perturbation theory in BLYP, for the relaxed crystal."], "structure": {"cell": {"a": 12.972, "b": 9.247, "c": 9.32}, "sites": [["Al", "8d", 0.1177, 0.2502, 0.0314], ["W", "4c", 0, 0.5278, 0.25], ["W", "8d", 0.1442, 0.109, 0.3871], ["O", "8d", 0.0237, 0.1864, 0.4402], ["O", "8d", 0.0712, 0.3601, 0.8713], ["O", "8d", 0.0887, 0.415, 0.1532], ["O", "8d", 0.1398, 0.0829, 0.915], ["O", "8d", 0.1608, 0.1451, 0.1989], ["O", "8d", 0.2461, 0.1871, 0.4924]], "relaxed_in": "BLYP", "starting_structure": "a calculated one from the Materials Project"}, "values": {"lowest_optical_vibration_at_Γ_in_cm⁻¹": 52, "highest_vibration_at_Γ_without_the_longitudinal_shift_in_cm⁻¹": 1002}, "notes_on_the_results": {"notes": ["Optical vibrations at Γ in cm⁻¹, each with the element that has the largest share of its kinetic energy: 52 (76% O), 56 (60% W), 57 (66% W), 60 (50% W), 62 (66% W), 69 (66% W), 70 (61% W), 71 (51% O), 76 (52% W), 76 (65% W), 76 (51% W), 79 (72% W), 88 (58% W), 89 (67% W), 90 (52% W), 91 (74% O), 91 (64% W), 91 (86% O), 91 (56% W), 96 (64% W), 98 (68% W), 105 (65% O), 106 (69% W), 107 (74% W), 110 (62% W), 110 (69% O), 113 (67% O), 119 (75% W), 120 (76% W), 120 (50% W), 121 (76% W), 122 (77% W), 125 (56% W), 127 (53% W), 128 (68% W), 130 (73% W), 130 (75% W), 146 (80% O), 148 (70% W), 152 (60% W), 155 (58% W), 155 (77% O), 155 (71% O), 157 (57% O), 159 (97% O), 169 (84% O), 175 (67% O), 185 (77% O), 187 (87% O), 190 (83% O), 191 (86% O), 199 (89% O), 201 (82% O), 207 (76% O), 211 (80% O), 212 (78% O), 216 (90% O), 217 (90% O), 218 (88% O), 220 (87% O), 228 (91% O), 231 (88% O), 239 (87% O), 241 (91% O), 244 (89% O), 253 (95% O), 258 (77% O), 264 (72% O), 266 (72% O), 267 (80% O), 267 (93% O), 273 (90% O), 273 (85% O), 276 (81% O), 278 (76% O), 280 (89% O), 280 (84% O), 283 (80% O), 284 (78% O), 286 (84% O), 287 (76% O), 287 (80% O), 289 (80% O), 289 (84% O), 294 (84% O), 294 (88% O), 297 (88% O), 300 (87% O), 300 (86% O), 304 (92% O), 306 (80% O), 307 (75% O), 310 (88% O), 311 (92% O), 317 (91% O), 320 (77% O), 320 (77% O), 322 (89% O), 327 (88% O), 329 (75% O), 329 (80% O), 331 (88% O), 331 (90% O), 335 (82% O), 337 (74% O), 341 (72% O), 344 (84% O), 345 (84% O), 345 (72% O), 345 (93% O), 349 (95% O), 351 (67% O), 351 (79% O), 353 (94% O), 355 (74% O), 355 (90% O), 358 (84% O), 363 (58% O), 370 (79% O), 371 (93% O), 372 (62% O), 373 (73% O), 373 (70% O), 376 (83% O), 378 (75% O), 378 (91% O), 380 (50% O), 382 (96% O), 383 (63% Al), 383 (71% Al), 386 (60% O), 387 (54% O), 387 (53% Al), 391 (54% Al), 393 (55% O), 393 (54% Al), 394 (69% O), 394 (52% Al), 398 (66% O), 399 (51% O), 400 (47% Al), 400 (58% O), 407 (51% O), 418 (52% O), 419 (53% Al), 431 (50% Al), 432 (72% Al), 435 (74% Al), 435 (63% Al), 439 (71% Al), 468 (68% Al), 478 (72% Al), 479 (71% Al), 792 (89% O), 795 (89% O), 796 (89% O), 798 (89% O), 798 (89% O), 802 (89% O), 805 (89% O), 805 (89% O), 808 (89% O), 808 (89% O), 814 (89% O), 839 (90% O), 842 (90% O), 846 (90% O), 846 (90% O), 850 (90% O), 853 (90% O), 854 (90% O), 855 (90% O), 857 (90% O), 858 (90% O), 860 (90% O), 860 (91% O), 861 (90% O), 861 (90% O), 866 (91% O), 866 (91% O), 867 (91% O), 867 (91% O), 941 (92% O), 947 (95% O), 950 (97% O), 963 (98% O), 966 (98% O), 975 (97% O), 976 (95% O), 977 (96% O), 979 (98% O), 980 (98% O), 984 (97% O), 985 (97% O), 987 (94% O), 988 (93% O), 994 (95% O), 994 (96% O), 997 (95% O), 998 (98% O), 1002 (100% O). In a polar crystal these are the transverse frequencies.", "Each element's frequency in cm⁻¹, if one of its atoms moved in every primitive cell, all in step, with the other atoms held, as a root mean square over sites and directions: Al 380, W 306 and O 552. The root mean square of all the frequencies at Γ, with the three acoustic ones as zero, is 499 cm⁻¹."]}, "run_times": {"this_calculation": ["Our DFT code, BLYP DFPT Γ-point phonons with their ground state (68 atoms, 8 k-points): 3.8 min on 16 vCPUs (AMD EPYC)."]}}